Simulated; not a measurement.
{"what": "The least recoil energy that knocks MgF₄ off a surface, as in sputtering and in the ion step of plasma atomic layer etching", "surface": "bare MgO(100), then modified (O replaced by 2 F: 8 in the cell, or 5.7 per nm²)", "kick": "It's given to the group MgF₄, led by its Mg, with ligands that it shared with its neighbours, along the outward normal. All its atoms get the same velocity, whereas a real collision usually hits one. Of a recoil of the Mg alone, only 24% would be the motion of the group as a whole, so its threshold could be quite different.", "series": "Other records change the material, its ending, the modifier, its coverage, the kicked atoms or the angle.", "method": "Born–Oppenheimer molecular dynamics in plane-wave PAW DFT, with r²SCAN in VASP, a cutoff of 400 eV and no dipole correction. It has Γ alone, Gaussian smearing of 0.08 eV, whose free energy it follows, and the PAW files F, Mg and O.", "search": "The kicked atoms are given one common velocity, and the rest start still, at 0 K. Velocity Verlet moves them on VASP's forces, with no thermostat and a time step that keeps each move under about 0.1 Å. As bonds stretch, the electrons are solved again from spin-polarised starts, and a lower state is taken. A trial near the threshold then goes back to about where that state became the lower. The energy that it still gains is added to the outward motion of the kicked atoms and their ligands. A trial ends once the leading atom has turned back, or has come clear, with whatever it carries, by 2.5 Å more than the covalent radii's sum and at least 4 Å, or by 0.8 Å less once it's over the whole slab and pulled by under 0.2 eV/Å. One that does neither in 1.6 ps or 700 steps, or that nears the slab's next image, counts as not leaving. One that is clear counts as leaving if it has energy to spare. That is its kinetic energy along the normal, less the binding that remains and the numerical drift of the total energy, of which a hot molecule, or one with atoms that weren't kicked, is charged only its rise's share. The binding comes from the slab and the fragment calculated apart, each neutral and as it stands. Kicks are tried until one that takes it off and one that doesn't lie within 6%. That assumes that a stronger kick never does less, which can fail where the atom runs into others or can take them with it. Where that seemed likely, a weaker kick was tried too.", "limits": "This is one site and one direction, and counts only the first flight. What leaves is taken to be neutral, and the electrons stay in their lowest state that was found. Their total spin is free to change, which a real flight may be too quick for, and would then cost more. There are no vibrations, which would spread the threshold, and no spin–orbit coupling, which would lower it for a heavy open-shell atom. It isn't the ion energy at which sputtering begins, since an ion passes on only part of its energy, and that has to be turned outwards.", "check_against_measurements": "Three thresholds in r²SCAN were checked against electron-beam damage. A threshold's largest part is the energy to free an atom, which was checked by 24 elements' cohesive energies, without zero-point or spin–orbit terms. In r²SCAN those are a mean of 0.36 eV (6%) off, and the differences between elements 0.51 eV (25%), of which 94% have the right sign. The three thresholds meet the marks that were set beforehand, and those differences miss theirs, of 20%. Neither check has a surface of this sort, so it's unchecked.", "slab": "Mg₄₈F₁₆O₄₀, over 141 Å². The slab was cut from the bulk crystal, with 3 planes, of which the lowest is held. Its back is bare and relaxed. The modified layer is the lowest, in r²SCAN+rVV10 in our DFT code, of those that learned potentials proposed after 33,312 trial structures. A plasma leaves a layer that is less ordered, and often thicker. Its lattice is r²SCAN+rVV10's, from our DFT code. Its free atoms were relaxed in r²SCAN in VASP, to a largest force of 0.03 eV/Å.", "threshold_in_r²SCAN": {"no_threshold": "A kick of 25.05 eV lifted a chain or cluster that spans the cell. Every cell is kicked alike, so a lone recoil wouldn't do that, and this cell is too small to give its threshold."}, "the_kicked_atoms": {"about": "In r²SCAN, before the kick. Bonds are judged by distance, up to 1.25 times the covalent radii's sum, but none is counted between a compound's cations, and only one for an H on a non-metal. Bader's charges scatter by about 0.1 e between like atoms.", "kicked_mass_Da": 100.3, "depth_of_the_Mg_under_the_highest_atom_Å": 0.16, "bonds_to_the_rest_Å": {"Mg–O": [1.97], "F–Mg": [1.94, 1.94, 1.95, 1.95, 2.13, 2.13, 2.23, 2.23]}, "bonds_within_the_group_Å": {"Mg–F": [1.94, 1.94, 1.95, 1.95]}, "Bader_charges_e": {"the_kicked_Mg": 1.69, "the_whole_group": -1.79, "mean_of_the_atoms_that_hold_it": {"Mg": 1.68, "O": -1.65}}, "the_slab's_gap_on_these_k_points_eV": 4.0}, "frozen_removal_energy": {"about": "The energy to take the kicked atoms far away with every atom frozen, theirs and the slab's, as single points on the r²SCAN structure. The slab and the free atoms are each neutral, and each the lowest that a few starting spins led to. The other methods start from r²SCAN's electronic states, and only rVV10 has long-range dispersion. Nothing relaxes, so it's more than a desorption energy.", "eV": {"r²SCAN": 17.68, "r²SCAN+rVV10": 17.95, "PBEsol": 16.78, "RPBE": 15.1, "HSE06": 17.55}, "the_methods": "agree that it costs energy", "spread_eV": 2.85, "spread_%_of_r²SCAN's": 16.1, "moments_in_r²SCAN_μB": {"free MgF₄": 0, "the slab that is left": 0.0}}, "trials_in_r²SCAN": [{"kick_eV": 25.05, "outcome": "the Mg lifted a chain or cluster that spans the cell", "kicked_atoms_that_the_Mg_left_behind": ["F", "F"], "after_fs": 214, "steps_calculated": 108, "highest_rise_of_the_group's_centre_Å": 6.68, "drift_of_the_total_energy_%_of_the_kick": -0.5}], "tests_of_the_method": {"The frozen removal energy in r²SCAN on a shifted 2×2 mesh": {"eV": 17.69, "difference_eV": 0.01, "difference_%": 0.0}}, "structure": {"about": "In Å, with atoms counted from 0.", "cell": [[11.866, 0.0, 0.0], [0.0, 11.866, 0.0], [0.0, 0.0, 20.4]], "symbols": ["Mg", "Mg", "Mg", "Mg", "Mg", "Mg", "Mg", "Mg", "Mg", "Mg", "Mg", "Mg", "Mg", "Mg", "Mg", "Mg", "O", "O", "O", "O", "O", "O", "O", "O", "O", "O", "O", "O", "O", "O", "O", "O", "Mg", "Mg", "Mg", "Mg", "O", "O", "O", "O", "Mg", "Mg", "Mg", "Mg", "O", "O", "F", "F", "F", "F", "Mg", "Mg", "Mg", "Mg", "O", "O", "O", "O", "Mg", "Mg", "Mg", "Mg", "O", "O", "F", "F", "F", "F", "Mg", "Mg", "Mg", "Mg", "O", "O", "O", "O", "Mg", "Mg", "Mg", "Mg", "O", "O", "F", "F", "F", "F", "Mg", "Mg", "Mg", "Mg", "O", "O", "O", "O", "Mg", "Mg", "Mg", "Mg", "O", "O", "F", "F", "F", "F"], "positions": [[11.847, 11.859, 2.04], [11.847, 2.96, 2.04], [11.847, 5.926, 2.04], [11.847, 8.892, 2.04], [2.948, 11.859, 2.04], [2.948, 2.96, 2.04], [2.948, 5.926, 2.04], [2.948, 8.892, 2.04], [5.915, 11.859, 2.04], [5.915, 2.96, 2.04], [5.915, 5.926, 2.04], [5.915, 8.892, 2.04], [8.881, 11.859, 2.04], [8.881, 2.96, 2.04], [8.881, 5.926, 2.04], [8.881, 8.892, 2.04], [1.464, 1.476, 2.0], [1.464, 4.442, 2.0], [1.464, 7.408, 2.0], [1.464, 10.375, 2.0], [4.431, 1.476, 2.0], [4.431, 4.442, 2.0], [4.431, 7.408, 2.0], [4.431, 10.375, 2.0], [7.397, 1.476, 2.0], [7.397, 4.442, 2.0], [7.397, 7.408, 2.0], [7.397, 10.375, 2.0], [10.364, 1.476, 2.0], [10.364, 4.442, 2.0], [10.364, 7.408, 2.0], [10.364, 10.375, 2.0], [1.474, 1.476, 4.107], [4.52, 1.476, 4.139], [7.312, 1.476, 4.145], [10.351, 1.476, 4.087], [11.858, 11.859, 4.135], [2.936, 11.858, 4.168], [5.914, 11.858, 4.063], [8.878, 11.858, 4.133], [11.765, 11.858, 6.215], [2.948, 11.859, 6.212], [1.448, 10.375, 8.271], [8.972, 11.858, 6.156], [10.375, 1.475, 6.201], [13.301, 10.376, 6.302], [7.697, 10.375, 6.227], [2.716, 8.892, 8.331], [4.185, 13.342, 6.17], [0.21, 11.859, 8.423], [1.474, 4.443, 4.107], [4.52, 4.442, 4.139], [7.312, 4.442, 4.145], [10.351, 4.442, 4.087], [11.858, 14.825, 4.134], [2.936, 14.825, 4.168], [5.914, 14.824, 4.063], [8.878, 14.825, 4.133], [11.765, 14.824, 6.215], [2.948, 14.825, 6.212], [1.448, 13.342, 8.271], [8.972, 14.824, 6.156], [10.375, 4.442, 6.201], [13.301, 13.342, 6.302], [7.697, 13.341, 6.227], [2.716, 11.859, 8.331], [4.185, 16.308, 6.17], [0.211, 14.825, 8.426], [1.474, 7.409, 4.107], [4.52, 7.408, 4.139], [7.312, 7.408, 4.145], [10.352, 7.409, 4.087], [11.858, 17.791, 4.135], [2.936, 17.791, 4.168], [5.914, 17.791, 4.063], [8.878, 17.791, 4.133], [11.765, 17.79, 6.215], [2.948, 17.791, 6.212], [1.448, 16.308, 8.271], [8.972, 17.79, 6.156], [10.375, 7.408, 6.202], [13.301, 16.308, 6.302], [7.697, 16.307, 6.227], [2.716, 14.825, 8.33], [4.185, 19.274, 6.17], [0.21, 17.791, 8.423], [1.474, 10.375, 4.107], [4.52, 10.375, 4.139], [7.312, 10.375, 4.145], [10.352, 10.375, 4.087], [11.858, 20.758, 4.135], [2.936, 20.758, 4.168], [5.914, 20.757, 4.063], [8.878, 20.758, 4.133], [11.765, 20.757, 6.215], [2.948, 20.758, 6.212], [1.447, 19.274, 8.271], [8.972, 20.757, 6.156], [10.375, 10.375, 6.201], [13.301, 19.275, 6.302], [7.697, 19.274, 6.227], [2.716, 17.791, 8.331], [4.185, 22.241, 6.17], [0.21, 20.758, 8.423]], "held_atoms": [0, 1, 2, 3, 4, 5, 6, 7, 8, 9, 10, 11, 12, 13, 14, 15, 16, 17, 18, 19, 20, 21, 22, 23, 24, 25, 26, 27, 28, 29, 30, 31], "kicked_atoms": [42, 49, 103, 47, 65], "direction_of_the_kick": [0, 0, 1], "moves_of_over_0.2_Å_by_the_end_of_the_trial_at_25.05_eV": {"Mg 42": [-1.12, -0.06, 6.88], "F 47": [-2.14, -0.52, 3.06], "F 48": [-0.09, 0.0, 0.19], "F 49": [0.63, -0.01, 6.56], "Mg 59": [-0.25, -0.02, 0.24], "Mg 60": [0.1, 0.34, 3.83], "O 63": [-0.1, -0.05, 0.28], "F 65": [-2.15, 0.52, 3.0], "F 66": [-0.28, 0.0, 0.18], "F 67": [0.49, 0.26, 3.51], "Mg 77": [-0.25, 0.01, 0.25], "Mg 78": [0.36, -0.02, 2.75], "F 83": [0.34, 0.01, 3.17], "F 84": [-0.09, -0.01, 0.19], "F 85": [0.52, -0.31, 3.54], "Mg 96": [0.1, -0.38, 3.85], "O 99": [-0.1, 0.04, 0.28], "F 101": [0.33, -0.05, 3.15], "F 103": [0.66, -0.1, 6.52]}}, "run_times": ["r²SCAN relaxation in VASP (104 atoms): 355 s on 32 vCPUs (AMD EPYC).", "single point in VASP (r²SCAN), 4 runs (99 to 104 atoms): 76 to 325 s each on 32 vCPUs (AMD EPYC, Intel Xeon).", "single points of a free atom or molecule in VASP, in several spin states (r²SCAN) (5 atoms): 66 s on 16 vCPUs (AMD EPYC).", "a leg of a r²SCAN trajectory in VASP, 2 runs (104 atoms): 2,099 to 4,545 s each on 32 vCPUs (AMD EPYC).", "single points in VASP (r²SCAN, r²SCAN+rVV10, PBEsol, RPBE), 2 runs (99 to 104 atoms): 115 to 206 s each on 32 vCPUs (AMD EPYC, Intel Xeon).", "single points of a free atom or molecule in VASP, in several spin states (r²SCAN, r²SCAN+rVV10, PBEsol, RPBE) (5 atoms): 120 s on 16 vCPUs (Intel Xeon).", "r²SCAN single point in VASP, with Bader's charges by critic2 (104 atoms): 78 s on 32 vCPUs (AMD EPYC).", "single points in VASP (r²SCAN, HSE06), 2 runs (99 to 104 atoms): 319 to 878 s each on 32 vCPUs (AMD EPYC, Intel Xeon).", "single points of a free atom or molecule in VASP, in several spin states (r²SCAN, HSE06) (5 atoms): 124 s on 16 vCPUs (AMD EPYC)."]}